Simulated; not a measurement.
{"formula": "MgCd4S5", "space_group": "R3m", "property": "band gap under pressure", "method": {"name": "r²SCAN+rVV10, from cells of slightly less and more volume with the shape and atoms relaxed, at 0 K", "program": "dft", "known_error": "In our tests of r²SCAN on nine mostly stiff crystals without moments, the gap's dE/d ln V was on average 1.0 eV from the measured one and its dE/dP 7 meV per GPa, though a soft crystal's error per GPa can be many times that."}, "notes": ["The remaining notes are on the crystal's structure and ground state.", "The gap in r²SCAN+rVV10 is typically 20 to 30% too narrow, by our tests."], "values": {"gap_slope_with_pressure_meV_per_GPa": 36.2, "gap_slope_with_log_volume_eV": -2.26, "least_direct_gap_slope_with_log_volume_eV": -2.26, "hydrostatic_bulk_modulus_GPa": 62.5}, "structure": {"cell": {"a": 4.108, "c": 50.327}, "sites": [["Mg", "3a", 0, 0, 0], ["Cd", "3a", 0, 0, 0.2], ["Cd", "3a", 0, 0, 0.398], ["Cd", "3a", 0, 0, 0.6008], ["Cd", "3a", 0, 0, 0.7991], ["S", "3a", 0, 0, 0.1497], ["S", "3a", 0, 0, 0.3476], ["S", "3a", 0, 0, 0.5506], ["S", "3a", 0, 0, 0.7488], ["S", "3a", 0, 0, 0.9516]], "relaxed_in": "r²SCAN+rVV10", "starting_structure": "a calculated one from the Alexandria database"}, "ground_state": {"method": "r²SCAN+rVV10", "program": "dft", "energy_above_hull_meV_per_atom": 16, "band_gap_eV": 1.77, "magnetic_order": "none"}, "notes_on_the_results": {"notes": ["With 2% less and more volume (steps of 0.02 in ln V), and the shape and atoms relaxed, the pressure changes by +1.30 and −1.20 GPa, which is a bulk modulus of 62.5 GPa. Each 1% of volume changes a by 0.34% and c by 0.32%.", "The r²SCAN+rVV10 gap changes by +45 meV when squeezed and by −46 meV when stretched, so dE/d ln V is −2.26 eV and dE/dP is 36.2 meV per GPa.", "The gap stays direct, so the least direct gap has nearly the same slope."]}, "run_times": {"this_property": ["r²SCAN+rVV10 relaxation in a fixed cell, 5 runs (10 atoms, 196 k-points): from 11 s (1 step) to 34 s (6 steps) on 16 vCPUs, summing to 1.9 min.", "r²SCAN+rVV10 single point with band energies, 3 runs (10 atoms, 49 k-points, bands at 25 k-points): 17 s each on 4 vCPUs (AMD EPYC), summing to 51 s.", "Together these used 34 vCPU-minutes."]}}